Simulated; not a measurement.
{"formula": "La2ScSn", "space_group": "P4/mmm", "property": "relaxed structure and formation energy", "method": {"name": "r²SCAN", "program": "dft", "known_error": "On alloys and other crystals with few anions or none in our tests, it missed measured formation enthalpies by 0.05 eV per atom and volumes by 1.5% on average. Its competing phases and elements may have used any of our builds. Put on one zero, their energies agreed within 0.13 meV per atom in nine of ten, but about one magnetic run in fifty ended in another state."}, "notes": ["The values with spin–orbit coupling rest on a further run, with no atom moved and the spins started along c. All the others leave it out.", "The hull is built from a list of measured and predicted phases of these elements, in the same method. Most of those were relaxed by a learned potential and then loosely by DFT, which in a few left the potential's cell as it was.", "In our tests the cohesive energies of 22 transition metals missed by 0.4 eV per atom on average, and a compound carries its elements' errors in proportion.", "The states at the Fermi level are averaged over about 0.1 eV.", "The formation energy is relative to double hcp La, hcp Sc (ferromagnetic in r²SCAN, unlike the real metal; the moments lower that metal by about 40 meV per Sc atom) and grey Sn.", "Our list of phases has no other structure of this formula, so none was compared.", "r²SCAN puts grey tin, the reference for Sn, about 0.1 eV per atom too far below white tin, the metal (against the real difference in Mehl et al., arXiv:2010.07168). So a metal's formation energy can be about 0.1 eV too high for each Sn atom, as our fit to measured intermetallics also finds, with a wide scatter. That changes its energy above the hull only where elemental Sn is a competing phase."], "caution": "Some of these results are doubtful; see the notes after them.", "values": {"formation_energy_eV_per_atom": -0.47, "energy_above_hull_meV_per_atom": 113, "cohesive_energy_eV_per_atom": 4.26, "band_gap_eV": 0.0, "states_at_fermi_level_per_eV_per_atom": 1.22, "unenhanced_sommerfeld_coefficient_mJ_per_K2_per_mol_of_atoms": 2.89, "density_g_per_cm3": 6.28, "volume_Å3_per_atom": 29.2, "magnetic_order": "antiferromagnetic", "kind_of_order_is_decided_in_this_method": false, "net_moment_μB_per_formula_unit": 0.0, "formation_energy_with_spin_orbit_eV_per_atom": -0.471, "band_gap_with_spin_orbit_eV": 0.0, "states_at_fermi_level_with_spin_orbit_per_eV_per_atom": 1.21, "dimensions_of_bonding": 3, "is_polar": false, "nearest_neighbours_Å": {"La–La": 3.41, "Sc–Sn": 3.41}, "neighbours": {"La": "4 La at 3.41 Å, 4 Sc at 3.48 Å and 4 Sn at 3.48 Å [cuboctahedron]", "Sc": "4 Sn at 3.41 Å and 8 La at 3.48 Å", "Sn": "4 Sc at 3.41 Å and 8 La at 3.48 Å [cuboctahedron]"}, "lowest_mixture_of_other_formulas": [{"formula": "LaScSn", "space_group": "I4/mmm", "share_of_atoms": 0.75, "formation_energy_eV_per_atom": -0.778, "structure_is_by_analogy": true}, {"formula": "La", "share_of_atoms": 0.25}], "energy_above_that_mixture_meV_per_atom": 113}, "structure": {"cell": {"a": 4.823, "c": 5.022}, "sites": [["La", "2e", 0, 0.5, 0.5], ["Sc", "1a", 0, 0, 0], ["Sn", "1c", 0.5, 0.5, 0]], "relaxed_in": "r²SCAN", "before_relaxation": {"source": "a calculated one from the Alexandria database", "space_group": "P4/mmm", "cell": {"a": 4.831, "c": 4.965}, "sites": [["La", "2e", 0, 0.5, 0.5], ["Sc", "1a", 0, 0, 0], ["Sn", "1c", 0.5, 0.5, 0]]}}, "notes_on_the_results": {"notes": ["DFT reaches this structure both by itself and after a learned potential has taken the relaxation's first steps. No distortion of lower symmetry was looked for, except any that an order of spins or orbitals brings, so the crystal may be unstable against one.", "The magnetic order is undecided, since the lowest states are too close to rank with confidence. DFT often gives a metal weak moments that the real one lacks, so this one's may not be real."]}, "run_times": {"relaxation_and_ground_state": ["The learned potential PET-MAD, first guess at the structure, which DFT may not use (4 atoms): 11 s on 4 vCPUs (AMD EPYC).", "r²SCAN single point, 13 runs: from 5 s (4 atoms, 360 k-points, light settings) to 31 s (8 atoms, 196 k-points, spin-polarised, light settings) on 4 vCPUs, summing to 2.7 min.", "r²SCAN single point, 2 runs (8 atoms, spin-polarised): 7 s (200 k-points, light settings) and 24 s (968 k-points) on 16 vCPUs (AMD EPYC).", "r²SCAN relaxation, 4 runs (4 atoms): from 8 s (128 k-points, 3 steps) to 25 s (320 k-points, spin-polarised, 5 steps) on 4 vCPUs (AMD EPYC), summing to 68 s.", "r²SCAN relaxation, 3 runs: from 6 s (4 atoms, 1,764 k-points, 4 steps) to 61 s (8 atoms, 968 k-points, spin-polarised, 5 steps) on 16 vCPUs (AMD EPYC), summing to 77 s.", "r²SCAN single point with band energies (8 atoms, 968 k-points, bands at 121 k-points, spin-polarised): 37 s on 16 vCPUs (AMD EPYC).", "r²SCAN single point with density of states (8 atoms, 72 k-points, 576-point k-mesh for the density of states, spin-polarised): 10 s on 16 vCPUs (AMD EPYC).", "r²SCAN+SOC single point with density of states (8 atoms, 72 k-points, 576-point k-mesh for the density of states): 42 s on 16 vCPUs (AMD EPYC).", "Together these used 69 vCPU-minutes."]}}